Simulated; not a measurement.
{"formula": "Ba4TiAs4", "space_group": "P-43n", "property": "surface energy and band edges", "of": {"face": "(1 0 0)", "terminations": ["Ba4As2, with 2 Ba at 0.16 Å beneath it as cut", "Ti, with Ba4As2 at 1.37 Å beneath it as cut"]}, "method": {"name": "r²SCAN+rVV10 on a slab", "program": "dft"}, "notes": ["The cut breaks 8.8 Ba–As (3.33 to 3.54 Å) and 1.1 Ti–As (2.48 Å) bonds per nm², for the two new faces together.", "The slab's two sides differ, so its energy and stress are their means, and any pair of numbers is in the order of the terminations.", "The slab is bare and stoichiometric. A learned potential (PET-OMat) chose its cut.", "The remaining notes are on the crystal's structure and ground state.", "The gap in r²SCAN+rVV10 is typically 20 to 30% too narrow, by our tests."], "caution": "Some of these results are doubtful; see the notes after them.", "structure": {"cell": {"a": 13.456}, "sites": [["Ba", "8e", 0.1485, 0.1485, 0.1485], ["Ba", "24i", 0.0924, 0.3515, 0.8635], ["Ti", "2a", 0, 0, 0], ["Ti", "6c", 0.25, 0.5, 0], ["As", "8e", 0.394, 0.394, 0.394], ["As", "24i", 0.105, 0.3513, 0.612]], "relaxed_in": "r²SCAN+rVV10", "starting_structure": "a measured one from the Crystallography Open Database", "slab": {"atoms": 144, "thickness_A": 26.9, "surface_cell": {"a": 13.46, "b": 13.46, "gamma": 90.0}}}, "values": {"mean_surface_energy_J_per_m2": null, "ionisation_energy_eV": null, "electron_affinity_eV": null}, "ground_state": {"method": "r²SCAN+rVV10", "program": "dft", "energy_above_hull_meV_per_atom": 0, "magnetic_order": "none"}, "notes_on_the_results": {"notes": ["As cut, the slab has an electric field inside, from a polar cut or from charge that passes between its sides, and it wasn't relaxed. Another termination of this face needn't have one. Such a field tilts a slab's levels, and makes its energy depend on its thickness. So its figures are unreliable, and none is given as a value."], "on_the_method": {"known_error": "None applies, since it gives no value."}}, "run_times": {"this_property": ["The learned potential PET-OMat, first guess at the structure, which DFT may not use (72 atoms): 10 s on 4 vCPUs (AMD EPYC).", "The learned potential PET-OMat, screening and relaxations of candidate slabs, 6 runs: from 8 s (at most 128 atoms) to 5.0 min (at most 200 atoms, 4 faces) on 16 vCPUs (AMD EPYC), summing to 13 min.", "r²SCAN+rVV10 single point, 19 runs: from 27 s (72 atoms, 3×3×3 k-mesh) to 12 min (144 atoms, 25 k-points, cell with vacuum) on 16 vCPUs, summing to 57 min.", "r²SCAN+rVV10 single point, 10 runs (cell with vacuum): from 3.9 min (216 atoms, 3 k-points) to 30 min (216 atoms, 10 k-points) on 32 vCPUs, summing to 2.4 h.", "r²SCAN+rVV10 relaxation in a fixed cell, 5 runs (cell with vacuum): from 61 s (72 atoms, 4 k-points, 5 steps) to 11 min (144 atoms, 2 k-points, 5 steps) on 16 vCPUs, summing to 33 min.", "r²SCAN+rVV10 relaxation in a fixed cell, 4 runs (cell with vacuum): from 7.7 min (216 atoms, 2 k-points, 6 steps) to 36 min (216 atoms, 6 k-points, 6 steps) on 32 vCPUs (Intel Xeon), summing to 65 min.", "r²SCAN+rVV10 single point with band energies, 2 runs: 22 s (72 atoms, 4 k-points, bands at 1 k-point) and 10 min (144 atoms, 9 k-points, bands at 14 k-points, cell with vacuum) on 16 vCPUs (AMD EPYC).", "r²SCAN+rVV10 single point with band energies, 3 runs (216 atoms, cell with vacuum): from 25 min (3 k-points, bands at 10 k-points) to 54 min (10 k-points, bands at 10 k-points) on 32 vCPUs (Intel Xeon), summing to 1.8 h.", "HSE06 single point (72 atoms, 4 k-points): 41 s on 32 vCPUs (AMD EPYC).", "HSE06 single point (72 atoms, 4 k-points, cell with vacuum): 5.9 min on 16 vCPUs (AMD EPYC).", "HSE06 single point, out of memory (144 atoms, 2 k-points, cell with vacuum): 11 s on 16 vCPUs (AMD EPYC).", "Together these used 199 vCPU-hours.", "These runs were for 6 cuts of its faces together."]}}